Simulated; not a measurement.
{"formula": "Y2O2S", "space_group": "P-3m1", "property": "point defect", "of": {"defect": "S vacancy"}, "method": {"name": "HSE06 supercell at one k-point, with the atoms held where r²SCAN left them after a search in PBEsol, and corrected for its size", "program": "VASP 6.6.1, with our DFT code for the band gap and the permittivities, and pydefect 0.10.1 for the correction", "known_error": "Seven anion vacancies' levels were 0.5 eV from measured ones on average."}, "notes": ["Charges from +2 to 0 were calculated, in a supercell of 60 atoms whose images lie 10.1 Å apart. There, at one mean-value k-point, away from Γ, VASP relaxed five defect structures with PBEsol, and then, with r²SCAN, the best at each charge that the defect held. A relaxation stops, often at its first step in the second functional, once it is predicted to gain under 4 meV more in the first or 8 meV in the second, and that gain is counted. One that runs out of steps may have up to 50 meV left. The size correction (after Kumagai and Oba) uses a static permittivity of 13.1 to 13.6 by axis.", "The remaining notes are on the crystal's structure and ground state.", "The gap in r²SCAN is typically 20 to 30% too narrow, by our tests."], "caution": "Some of these results are doubtful; see the notes after them.", "values": {"host_band_gap_eV": 4.14, "stable_charges": [2, 1, 0], "further_charges_may_be_stable": true, "transition_levels": [{"charges": "+2/+1", "above_valence_band_eV": 2.17, "below_conduction_band_eV": 1.97}, {"charges": "+1/0", "above_valence_band_eV": 3.01, "below_conduction_band_eV": 1.13}]}, "structure": {"cell": {"a": 3.792, "c": 6.6}, "sites": [["Y", "2d", "1/3", "2/3", 0.2831], ["O", "2d", "1/3", "2/3", 0.6292], ["S", "1a", 0, 0, 0]], "relaxed_in": "r²SCAN", "starting_structure": "a calculated one from the Materials Project"}, "ground_state": {"method": "r²SCAN", "program": "our DFT code", "energy_above_hull_meV_per_atom": 0, "magnetic_order": "none"}, "notes_on_the_results": {"notes": ["VASP then ran HSE06 on three of the defect's structures and on the perfect cell, with the atoms held. Those are the states that were stable in r²SCAN or might become so, and the hybrid hasn't tested any other charge. The valence-band top is the perfect cell's highest level, moved by r²SCAN's step from its k-point to the true top, and the gap of 4.1 eV is HSE06's by our DFT code.", "As the Fermi level rises through the gap, the defect's charge goes from +2 to +1, then 0. (+2/+1) lies 2.17 eV above the valence-band top and 1.97 eV below the conduction-band bottom. (+1/0) lies 3.01 eV above the valence-band top and 1.13 eV below the conduction-band bottom. No negative state was found to be stable in the gap.", "Counting from the valence-band top, the study from r²SCAN's energies, in the same gap, has (+2/+1) at 2.08 eV; (+1/0) at 2.98 eV.", "At a charge of +2, its 6 nearest Y (at first 2.88 Å away) move about 0.15 Å outwards, and its 6 nearest O (at first 3.28 Å away) move about 0.1 Å inwards. At a charge of +1, with one unpaired electron and 77% of the atoms' spin on six Y, its 6 nearest Y (at first 2.88 Å away) move about 0.05 Å outwards, and its 6 nearest O (at first 3.28 Å away) move about 0.05 Å inwards. At a charge of 0, its 6 nearest Y (at first 2.88 Å away) move by under 0.05 Å on average, and its 6 nearest O (at first 3.28 Å away) move by under 0.05 Å on average.", "No run was made at a negative charge, since the search stops where PBEsol shows no level of the defect's own for more electrons, so such a state isn't ruled out.", "HSE06 often makes so wide a gap too narrow, by a few tenths of an eV or, in the widest, by over 2 eV, so levels may lie further from one edge or both than is given, and one just inside the true gap may be missed."]}, "run_times": {"this_property": ["Our DFT code, r²SCAN single point (5 atoms, 144 k-points): 5 s on 4 vCPUs (Intel Xeon).", "Our DFT code, HSE06 single point with band energies (5 atoms, 75 k-points, bands at 3 k-points): 10 s on 16 vCPUs (AMD EPYC).", "Our DFT code, r²SCAN single point with band energies (5 atoms, 288 k-points, bands at 4 k-points): 6 s on 4 vCPUs (AMD EPYC).", "Our DFT code, r²SCAN DFPT Γ-point phonons, permittivity and Born charges with their ground state (5 atoms, 144 k-points, further k-points of its own for the field's response): 19 s on 4 vCPUs (AMD EPYC).", "pydefect, finite-size charge corrections, 7 runs: 2 to 3 s each on 4 vCPUs, summing to 16 s.", "Its runs, timed or not, include those on the perfect crystal, and the semilocal search for the defect's structures."]}}